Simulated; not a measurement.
{"formula": "Cs2LiIrBr6", "space_group": "P-3m1", "property": "spin–orbit splittings at the band edges", "method": {"name": "r²SCAN with spin–orbit coupling", "program": "dft", "known_error": "In our tests on 11 semiconductors with no atom heavier than tellurium, r²SCAN's split-off energies were typically 5% under the measured ones (in Carrier and Wei, arXiv:cond-mat/0403409), while its gaps are usually too narrow, and its spin splittings have had only one test against measurement (Sakano et al., arXiv:1205.3005)."}, "notes": ["The bands, and so the gap, were made self-consistent with spin–orbit coupling, with no atom moved.", "The crystal has an inversion, which with time reversal keeps every level twofold, so no band's spins are split.", "The remaining notes are on the crystal's structure and ground state.", "In our tests on compounds of Rh, Ir, Pd, Pt or Au with oxygen or a halogen, the gap in r²SCAN+rVV10 was typically 30 to 50% narrower than HSE06's, which may itself be too wide.", "With spin–orbit coupling a gap in r²SCAN+rVV10 is usually too narrow, so it needn't be nearer the real one than the gap without."], "structure": {"cell": {"a": 7.444, "c": 6.305}, "sites": [["Cs", "2d", "1/3", "2/3", 0.2507], ["Li", "1a", 0, 0, 0], ["Ir", "1b", 0, 0, 0.5], ["Br", "6i", 0.1594, 0.8406, 0.7286]], "relaxed_in": "r²SCAN+rVV10", "starting_structure": "a calculated one, made by putting other elements into a structure from the Materials Project or the Crystallography Open Database and relaxing it with the learned potential PET-OMat"}, "values": {"r²SCAN_gap_without_the_coupling_eV": 1.98, "r²SCAN_gap_with_the_coupling_eV": 1.85, "valence_top_at": "H", "conduction_bottom_at": "L", "valence_spin_splitting_meV": 0, "valence_spin_splitting_coefficient_α_eV_Å": 0, "conduction_spin_splitting_meV": 0, "conduction_spin_splitting_coefficient_α_eV_Å": 0}, "ground_state": {"method": "r²SCAN+rVV10", "program": "dft", "energy_above_hull_meV_per_atom": 0, "magnetic_order": "none"}, "notes_on_the_results": {"notes": ["Without the coupling, the valence edge at M has three levels within 578 meV. With it, the second pair of levels there lies 524 meV lower than the first, and the third 888 meV lower. The closest fit to one threefold level has a split-off energy of 579 meV, with the reverse of the coupling's sign in p orbitals. That doesn't count as a value, since levels so far apart may be unrelated, and fit by chance.", "Without the coupling, the conduction edge isn't a threefold level that lies clear of the other bands, so it gets no split-off energy."]}, "run_times": {"this_property": ["r²SCAN single point, 2 runs (10 atoms): 6 s (36 k-points) and 11 s (150 k-points) on 4 vCPUs.", "r²SCAN single point with band energies, 2 runs (10 atoms, 36 k-points): 11 s (bands at 41 k-points) and 11 s (bands at 37 k-points) on 4 vCPUs.", "r²SCAN+SOC single point with band energies (10 atoms, 36 k-points, with a search for the band edges over many further k-points): 7 s on 16 vCPUs (AMD EPYC).", "Together these used 4.5 vCPU-minutes."]}}